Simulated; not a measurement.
{"formula": "Tl3CuNb2Se12", "space_group": "P2_1/c", "property": "relaxed structure and ground state", "method": {"name": "rev-vdW-DF2", "program": "VASP 6.6.1", "in_general": "The crystal is relaxed with density functional theory in VASP, a plane-wave PAW code, using rev-vdW-DF2, a nonlocal van der Waals functional, with spin. DFT starts from a learned potential's guess (PET-MAD or PET-OMat) where that lies near the starting structure, and from the starting structure too where the guess goes far. A few collinear magnetic orders are tried wherever a moment survives, and the relaxation keeps the starting symmetry unless such an order lowers it. All this is at 0 K, for perfectly ordered crystals, without zero-point energy, spin–orbit coupling or a Hubbard U. VASP gives the energies, forces and stresses, and our own optimiser moves the atoms and the cell, with the stress corrected for the finite cutoff.", "caveats": ["Spin–orbit coupling, which is left out, may narrow or close this gap. In our tests on 202 insulators with thallium, pooled over methods from PBE and r²SCAN to hybrids and G₀W₀, it took 0.15 eV off the gap in the median, and up to 1.0."]}, "structure": {"cell": {"a": 9.572, "b": 13.29, "c": 16.98, "beta": 117.85}, "sites": [["Tl", "4e", 0.1137, 0.0907, 0.2334], ["Tl", "4e", 0.2458, 0.5755, 0.9975], ["Tl", "4e", 0.3336, 0.1166, 0.8534], ["Cu", "4e", 0.1062, 0.1862, 0.4274], ["Nb", "4e", 0.2167, 0.7235, 0.2218], ["Nb", "4e", 0.4068, 0.2231, 0.5838], ["Se", "4e", 0.0029, 0.6414, 0.6329], ["Se", "4e", -0.0036, 0.1099, 0.0149], ["Se", "4e", 0.0636, 0.7062, 0.8014], ["Se", "4e", 0.0838, 0.5609, 0.161], ["Se", "4e", 0.1257, 0.2272, 0.5729], ["Se", "4e", 0.3301, 0.7212, 0.6183], ["Se", "4e", 0.3511, 0.6588, 0.3949], ["Se", "4e", 0.3597, 0.6035, 0.8231], ["Se", "4e", 0.3634, 0.1568, 0.4383], ["Se", "4e", 0.3878, 0.0836, 0.0631], ["Se", "4e", 0.3876, 0.0662, 0.6709], ["Se", "4e", 0.4992, 0.6769, 0.2479]], "relaxed_in": "rev-vdW-DF2", "starting_structure": "a measured one from the Crystallography Open Database", "before_relaxation": {"space_group": "P2_1/c", "cell": {"a": 9.575, "b": 13.172, "c": 16.83, "beta": 117.73}, "sites": [["Tl", "4e", 0.1076, 0.0904, 0.2336], ["Tl", "4e", 0.2391, 0.5797, 0.9969], ["Tl", "4e", 0.3253, 0.1179, 0.85], ["Cu", "4e", 0.1068, 0.1846, 0.4272], ["Nb", "4e", 0.2169, 0.7251, 0.2229], ["Nb", "4e", 0.4102, 0.222, 0.5837], ["Se", "4e", 0.0029, 0.6411, 0.6298], ["Se", "4e", 0.0041, 0.1147, 0.0177], ["Se", "4e", 0.0619, 0.7072, 0.8011], ["Se", "4e", 0.0881, 0.562, 0.1612], ["Se", "4e", 0.1307, 0.2258, 0.575], ["Se", "4e", 0.3333, 0.7203, 0.6204], ["Se", "4e", 0.3531, 0.6585, 0.3968], ["Se", "4e", 0.3597, 0.6012, 0.8231], ["Se", "4e", 0.3629, 0.1553, 0.4382], ["Se", "4e", 0.3916, 0.0844, 0.0617], ["Se", "4e", 0.3942, 0.0644, 0.6711], ["Se", "4e", 0.4973, 0.6792, 0.247]]}}, "values": {"volume_Å3_per_atom": 26.53, "density_g_per_cm3": 6.3, "formation_energy_eV_per_atom": -0.449, "band_gap_eV": 0.9, "least_direct_gap_eV": 0.93, "magnetic_order": "none"}, "measured": ["Measured at 175 K: a = 9.575 Å, b = 13.172 Å, c = 16.830 Å and β = 117.73° (McGuire et al., Chemistry of Materials, 2005; COD 4000525). The relaxed volume is 1.6% larger. In the measured cell, the relaxed fractional coordinates put every atom within 0.10 Å of its measured place."], "notes_on_the_results": {"notes": ["Relaxed Tl₃CuNb₂Se₁₂: space group P2_1/c, 72 atoms in the primitive cell, 26.53 Å³ per atom, 6.30 g/cm³", "Neighbours: Tl1 has 8 Se at 3.09 to 3.75 Å and 1 Cu at 3.56 Å [1 more Se at 4.04 Å]. Tl2 has 9 Se at 3.21 to 3.76 Å and 1 Cu at 3.72 Å [1 more Se at 4.02 Å]. Tl3 has 9 Se at 3.29 to 3.83 Å [2 more Se at 3.95 Å]. Cu has 4 Se at 2.40 to 2.53 Å and 2 Nb at 2.90 and 2.98 Å [CuSe₄ tetrahedron, angles 92 to 118°]. Nb1 and Nb2 have 7 Se at 2.47 to 2.89 Å and 1 Cu at 2.90 to 2.98 Å [distorted NbSe₇ pentagonal bipyramid]. Se1 has 1 Cu at 2.53 Å, 2 Se at 2.55 and 2.78 Å, 1 Nb at 2.61 Å and 2 Tl at 3.35 and 3.44 Å. Se2 has 3 Se (1 at 2.46, 1 at 2.55 and 1 at 2.97 Å, the nearest two 91° apart) and 1 Tl at 3.35 Å. Se3 has 1 Nb at 2.59 Å, 3 Se (1 at 2.78, 1 at 3.01 and 1 at 3.04 Å) and 3 Tl (1 at 3.09, 1 at 3.42 and 1 at 3.67 Å). Se4 and Se9 have 1 Cu at 2.40 to 2.41 Å, 1 Nb at 2.47 to 2.48 Å (Cu–Se–Nb 73 to 75°) and 4 Tl at 3.18 to 3.83 Å. Se5 has 1 Cu at 2.45 Å, 1 Se at 2.46 Å, 1 Nb at 2.61 Å and 2 Tl at 3.69 and 3.76 Å. Se6, Se10 and Se11 have 1 Se at 2.42 to 2.47 Å, 1 Nb at 2.57 to 2.61 Å (Se–Se–Nb 62 to 64°) and 2 Tl at 3.21 to 3.56 Å. Se7 has 2 Se at 2.47 and 3.04 Å, 2 Nb at 2.68 and 2.74 Å and 1 Tl at 3.72 Å. Se8 has 2 Se at 2.42 and 3.01 Å, 2 Nb at 2.59 and 2.81 Å and 2 Tl at 3.34 and 3.62 Å. Se12 has 1 Se at 2.44 Å and 2 Nb at 2.60 and 2.89 Å. The shortest Nb–Nb distance is 3.64 Å and Tl–Nb 3.99 Å.", "DFT ends in this structure both from the starting structure and from a learned potential's guess.", "Formation energy: −0.449 eV per atom, from hcp Tl (space group P6_3/mmc), fcc Cu (space group Fm-3m), bcc Nb (space group Im-3m) and trigonal Se (space group P3_121).", "Magnetism: no moments survive from a start with parallel spins.", "Band gap (rev-vdW-DF2): 0.90 eV, indirect, from a point near k = (0, 0.37, 0) to a point near k = (0.47, 0.42, −0.02). The least direct gap is 0.93 eV, at Γ. Spin–orbit coupling, which is left out, may narrow or close this gap. In our tests on 202 insulators with thallium, pooled over methods from PBE and r²SCAN to hybrids and G₀W₀, it took 0.15 eV off the gap in the median, and up to 1.0. Here k is in the reciprocal axes of the conventional cell."]}, "run_times": {"this_calculation": ["The learned potential PET-MAD, first guess at the structure, which DFT may not use (72 atoms): 20 s on 4 vCPUs (Intel Xeon).", "VASP, rev-vdW-DF2 single point, 4 runs (72 atoms): from 18 min (4 k-points, spin-polarised, light settings) to 82 min (16 k-points) on 32 vCPUs, summing to 2.8 h.", "The learned potential PET-OMat, finite-difference Hessian to precondition DFT's relaxation, 3 runs (72 atoms): 18 to 33 s each on 4 vCPUs (Intel Xeon), summing to 79 s.", "VASP, rev-vdW-DF2 relaxation, 3 runs (72 atoms): from 56 min (12 k-points, 3 steps) to 1.7 h (6 k-points, 7 steps) on 32 vCPUs (AMD EPYC), summing to 3.6 h.", "VASP, rev-vdW-DF2 single point with band energies (72 atoms, 12 k-points, bands at 109 k-points): 3.2 h on 32 vCPUs (AMD EPYC).", "Together these used 304 vCPU-hours."]}}